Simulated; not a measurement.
{"formula": "Ta2AlC", "space_group": "P6_3/mmc", "property": "the elastic constants, and the bulk, shear and Young's moduli", "method": {"name": "small strains, starting from the crystal as relaxed in OFR2", "program": "VASP 6.6.1", "run_in": "OFR2", "as_run": ["VASP strained the relaxed crystal, in OFR2."], "in_general": "The cell is strained slightly along each independent direction, its atoms are relaxed, and the elastic constants are read from the stresses, in the ground state's own method and magnetic order. The moduli are Hill's means for a dense polycrystal at 0 K. They say how a perfect crystal gives at first, and nothing of when it yields or breaks. Our DFT code, VASP or ABINIT gives the forces and stresses, and our own scripts fit the constants to them. Outside our DFT code they also relax the atoms, and they correct VASP's stress for its cutoff."}, "notes": ["VASP strained the relaxed crystal, in OFR2."], "structure": {"cell": {"a": 3.07, "c": 13.885}, "sites": [["Ta", "4f", "1/3", "2/3", 0.5907], ["Al", "2c", "1/3", "2/3", 0.25], ["C", "2a", 0, 0, 0]], "relaxed_in": "OFR2", "starting_structure": "a calculated one from the Materials Project"}, "values": {"bulk_modulus_in_GPa": 206, "shear_modulus_in_GPa": 125, "Young's_modulus_in_GPa": 313}, "notes_on_the_results": {"notes": ["Elastic constants in GPa (atoms relaxed under strains of about 2%, x along a and y in the plane of a and b): C₁₁ = 349, C₁₂ = 130, C₁₃ = 138, C₃₃ = 344, C₄₄ = 159.", "A polycrystal, by Hill's mean: bulk modulus 206 GPa, shear modulus 125 GPa, Young's modulus 313 GPa, Poisson's ratio 0.25."]}, "run_times": {"this_calculation": ["The learned potential PET-OMat, finite-difference Hessian to precondition DFT's relaxation, 4 runs (8 atoms): 8 to 10 s each on 4 vCPUs (AMD EPYC), summing to 36 s.", "VASP, OFR2 relaxation in a fixed cell for the elastic constants, 2 runs (8 atoms, 2,420 k-points): 9.1 min (4 steps) and 15 min (3 steps) on 16 vCPUs (Intel Xeon).", "VASP, OFR2 relaxation in a fixed cell for the elastic constants, 2 runs (8 atoms, 2,420 k-points, 3 steps): 17 to 24 min each on 32 vCPUs (Intel Xeon).", "Together these used 28 vCPU-hours."]}}